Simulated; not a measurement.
{"formula": "Fe2TiSi", "space_group": "Fm-3m", "property": "surface energy and band edges", "of": {"face": "(1 1 1)", "terminations": ["Fe, with Si at 0.81 Å beneath it as cut", "Ti, with Fe at 0.82 Å beneath it as cut"]}, "method": {"name": "r²SCAN on a slab, with HSE06 for the band edges that are marked so", "program": "dft", "known_error": "In our tests on ten faces, ionisation energies were on average 0.4 eV off in HSE06 and 0.8 in r²SCAN, and up to 1.1 and 1.7 too low (MgO), and seven faces' affinities 0.3 and 0.4 eV off on average, and up to 0.9 and 1.2; the surface energy is untested."}, "notes": ["The slab has no spin, so any moment that Fe would take up at the face is left out.", "The band edges given are the crystal's own.", "The surface stress is rough: in our test on one face of a metal, it went from 0.8 to 1.9 N/m with the mesh and the thickness.", "The cut breaks 29.0 Fe–Ti (2.44 Å), 21.7 Fe–Fe (2.82 Å), 21.7 Ti–Si (2.82 Å) and 14.5 Fe–Si (2.44 Å) bonds per nm², for the two new faces together.", "The slab's two sides differ, so its energy and stress are their means, and any pair of numbers is in the order of the terminations.", "The slab is bare and stoichiometric. A learned potential (PET-OMat) chose its cut and starting positions, from which r²SCAN relaxed it, with its middle held. A reconstruction may have been missed.", "The remaining notes are on the crystal's structure and ground state.", "In an intermetallic compound, boride, carbide or silicide of a transition metal, the gap in r²SCAN can be too wide as well as too narrow."], "caution": "Some of these results are doubtful; see the notes after them.", "values": {"mean_surface_energy_J_per_m2": 3.51, "ionisation_energy_eV": [3.98, 3.28], "electron_affinity_eV": [3.19, 2.5], "ionisation_energy_hse06_eV": [4.13, 3.4], "electron_affinity_hse06_eV": [2.2, 1.47], "work_function_eV": [3.99, 3.3], "mean_tensile_surface_stress_averaged_over_directions_N_per_m": 3.5, "outer_atoms_move_out_from_slab_middle_A": [{"Fe": -0.17}, {"Ti": -0.05}]}, "structure": {"cell": {"a": 5.644}, "sites": [["Fe", "8c", 0.25, 0.25, 0.25], ["Ti", "4a", 0, 0, 0], ["Si", "4b", 0.5, 0.5, 0.5]], "relaxed_in": "r²SCAN", "starting_structure": "a calculated one from the Materials Cloud three-dimensional crystals database, as copied in the data set Massive Atomic Diversity", "slab": {"atoms": 28, "thickness_A": 22.8, "surface_cell": {"a": 3.99, "b": 3.99, "gamma": 120.0}}}, "ground_state": {"method": "r²SCAN", "program": "dft", "energy_above_hull_meV_per_atom": 0, "magnetic_order": "none"}, "notes_on_the_results": {"notes": ["The slab has no gap, because its faces have states of their own or charge passes between them. Moments or a larger reconstruction could open a gap and lower the energy.", "HSE06 was run on a mesh that is coarse for a slab with no gap, so its band edges are less sure."]}, "run_times": {"this_property": ["The learned potential PET-OMat, first guess at the structure, which DFT may not use (4 atoms): 11 s on 4 vCPUs (AMD EPYC).", "The learned potential PET-OMat, screening and relaxations of candidate slabs, 3 runs (at most 128 atoms): from 30 s (1 face) to 79 s (7 faces) on 16 vCPUs (AMD EPYC), summing to 2.4 min.", "r²SCAN relaxation in a fixed cell, 9 runs (cell with vacuum): from 17 s (20 atoms, 36 k-points, 7 steps) to 47 s (40 atoms, 70 k-points, 2 steps) on 16 vCPUs (AMD EPYC), summing to 4.1 min.", "r²SCAN single point, 8 runs (cell with vacuum): from 18 s (20 atoms, 196 k-points) to 75 s (40 atoms, 140 k-points) on 16 vCPUs (AMD EPYC), summing to 5.6 min.", "r²SCAN single point, 10 runs: from 9 s (4 atoms, 704 k-points) to 60 s (24 atoms, 36 k-points, cell with vacuum) on 4 vCPUs, summing to 5.8 min.", "HSE06 single point with band energies (4 atoms, 7×7×7 k-mesh, bands at 1 k-point): 16 s on 16 vCPUs (AMD EPYC).", "r²SCAN single point with band energies, 2 runs (4 atoms, bands at 1 k-point): 4 s (7×7×7 k-mesh) and 4 s (432 k-points) on 4 vCPUs (AMD EPYC).", "HSE06 single point, 3 runs (cell with vacuum): from 4.5 min (20 atoms, 36 k-points) to 17 min (24 atoms, 36 k-points) on 16 vCPUs (AMD EPYC), summing to 32 min.", "Together these used 12 vCPU-hours.", "These runs were for 3 cuts of its faces together."]}}